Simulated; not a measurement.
{"material": "amorphous Ge₁₈Ga₁₄Se₆₈", "nominal_atomic_percent": {"Ga": 14.0, "Ge": 18.0, "Se": 68.0}, "how_its_cells_were_made": "A learned potential (a NEP) cooled 6 melts of about 100 atoms (starting temperature 1200 K) at 0.7 K/ps, under 0.3 GPa, and another, PET-MAD, annealed them. VASP, in r²SCAN+rVV10 without spin, then relaxed each glass's atoms and volume at 0 K. The melts were cooled under a load, which was chosen to bring six trial glasses near their measured densities. So fast a quench leaves more disorder than a real glass has, and the composition may really crystallise or unmix.", "cell": "Number 3 of 6. One cell's values scatter about the glass's.", "atoms_in_the_cell": {"Ga": 14, "Ge": 18, "Se": 68}, "structure": {"method": "A learned potential's quench, last relaxed in r²SCAN+rVV10 by our DFT code.", "cubic_cell_side_angstrom": 14.262, "positions_angstrom": {"Ga": [[8.1, 12.84, 3.64], [0.02, 5.16, 6.74], [10.7, 9.37, 13.59], [5.32, 10.13, 3.02], [13.8, 10.88, 10.6], [1.69, 13.41, 12.15], [8.38, 11.27, 1.0], [13.57, 4.32, 10.05], [4.99, 13.61, 12.07], [7.52, 7.54, 0.85], [4.11, 11.95, 9.1], [6.94, 11.22, 6.45], [2.35, 9.98, 12.69], [8.51, 7.83, 11.01]], "Ge": [[2.15, 9.48, 3.75], [9.22, 0.62, 0.92], [3.56, 2.88, 4.18], [7.81, 1.84, 12.05], [2.73, 5.18, 9.13], [0.74, 2.69, 12.68], [2.39, 13.58, 6.53], [13.55, 8.73, 13.95], [5.87, 6.55, 8.91], [10.16, 12.9, 6.32], [13.92, 8.28, 5.15], [7.02, 11.14, 10.17], [5.53, 5.04, 2.22], [1.78, 6.33, 12.71], [12.98, 12.71, 7.5], [10.49, 3.32, 2.84], [11.8, 5.65, 4.2], [9.84, 4.39, 10.7]], "Se": [[11.9, 8.89, 1.34], [4.35, 4.0, 10.44], [3.56, 6.26, 2.76], [13.96, 4.76, 4.38], [8.75, 0.19, 5.25], [9.25, 10.69, 6.49], [6.43, 9.8, 0.83], [6.53, 12.68, 8.33], [1.68, 9.9, 10.44], [4.96, 10.04, 10.27], [0.53, 2.33, 10.39], [0.47, 7.49, 7.18], [0.9, 6.26, 10.37], [12.78, 3.17, 13.5], [9.26, 7.45, 13.35], [4.59, 8.33, 4.55], [1.94, 3.82, 7.37], [1.44, 1.78, 4.22], [8.04, 1.34, 9.72], [8.11, 4.18, 12.26], [6.27, 7.16, 11.14], [5.66, 1.53, 12.98], [2.16, 13.81, 4.16], [0.85, 7.59, 3.19], [9.78, 11.5, 13.39], [0.45, 10.55, 4.98], [12.23, 12.53, 5.23], [13.69, 13.0, 11.6], [4.71, 2.82, 2.09], [0.47, 0.03, 7.78], [5.51, 9.24, 6.78], [8.02, 7.42, 3.21], [4.0, 0.95, 7.31], [12.41, 9.0, 11.82], [14.18, 6.47, 14.13], [2.98, 11.36, 7.11], [7.23, 7.7, 7.29], [12.01, 4.82, 11.93], [0.7, 10.5, 0.1], [3.19, 5.14, 4.89], [3.46, 7.88, 13.18], [10.98, 13.74, 8.38], [5.92, 4.19, 8.67], [3.67, 7.19, 8.33], [5.92, 12.05, 4.43], [9.58, 11.07, 3.06], [7.18, 12.77, 11.84], [7.3, 13.49, 1.37], [3.35, 13.97, 10.27], [8.43, 2.56, 1.99], [1.64, 0.89, 13.84], [9.09, 10.02, 10.11], [12.24, 1.74, 2.33], [13.02, 10.53, 8.34], [10.01, 2.54, 9.21], [11.58, 7.9, 4.93], [11.21, 5.37, 1.91], [12.4, 4.44, 8.04], [9.93, 6.48, 9.61], [11.14, 13.94, 2.01], [3.18, 10.89, 2.24], [5.13, 1.54, 5.35], [7.34, 5.23, 3.74], [6.08, 5.79, 0.09], [10.32, 4.01, 5.12], [2.59, 4.18, 13.2], [3.45, 12.18, 13.4], [9.77, 0.79, 12.92]]}}, "density": {"method": "The volume that VASP's r²SCAN+rVV10 gave after the learned potential's quench.", "known_error": "It was about 4% under the measured density in 32 chalcogenide glasses and films.", "g_per_cm3": 4.38}, "thermal_conductivity": {"method": "Calculated by the harmonic theory of Allen and Feldman, in r²SCAN+rVV10 without spin, by our plane-wave PAW DFT code. That relaxed the cell's atoms again at its volume, to 0.003 eV/Å, and found its force constants by perturbation theory, at 420 eV and Γ. They were interpolated to 4×4×4 wavevectors. The long-ranged forces of the Born charges are left out in this cell, where the filled and empty levels at that k-point, which may be a defect's, lie within 0.5 eV, and the levels there are smeared by 0.05 eV. A mode's diffusivity sums its couplings to the others by the heat flux, and we gave that sum's delta function a Gaussian's standard deviation of 0.42 meV, which is four spacings of the lower half of the modes. The modes have Bose–Einstein statistics, and the structure is frozen at every temperature. Anharmonicity, the long free paths of sound waves, any electrons' heat and a film's interfaces are left out.", "known_error": "It usually reads low, and it failed its check on changes. For about 35 chalcogenide glasses and films at room temperature, it gave a median of about 0.75 of the measured value, and 0.6 to 1.15 for eight in ten. Most bulk selenides read about 0.7, as did Ge₂Sb₂Te₅, the best-measured film, while one laboratory's films and two Te-rich glasses mostly read high. It followed the changes among bulk Ge–Ga–Se glasses, but among like tellurides it did worse than assuming none. Other temperatures are unchecked, and many such glasses soften or crystallise below 600 K.", "at_300_k_w_per_m_k": 0.168, "along_x_y_and_z_at_300_k_w_per_m_k": [0.185, 0.181, 0.138], "by_temperature_w_per_m_k": {"100 K": 0.15, "150 K": 0.16, "200 K": 0.164, "250 K": 0.167, "300 K": 0.168, "400 K": 0.169, "500 K": 0.17, "600 K": 0.171}}, "run_times": ["r²SCAN+rVV10 relaxation, perturbation theory and Allen–Feldman sums in our DFT code (100 atoms): 3,393 s on 16 vCPUs (AMD EPYC)."]}